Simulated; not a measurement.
{"formula": "NaSr2Cd2Sb3", "space_group": "Pnma", "property": "electric field gradients and quadrupole couplings", "method": {"name": "r²SCAN+rVV10", "program": "dft", "known_error": "In our tests on 74 crystals, 83 quadrupole couplings of various elements lay typically 10% from the measured ones, and within 25% four times in five, though small ones can be far off."}, "notes": ["The gradients are for atoms at rest. Vzz is the tensor's principal value of largest size. A coupling is the size of eQVzz/h, for the isotope's tabulated quadrupole moment Q (Stone, IAEA, INDC(NDS)-0833, 2021). A site's number counts its element's sites in the structure's order.", "Spin–orbit coupling is left out, which can move the gradients at and beside Sb. In our tests it moved some heavy elements' by next to nothing, and Bi's in Bi₂Se₃ by over half.", "The remaining notes are on the crystal's structure and ground state.", "Without spin–orbit coupling, a narrow gap in r²SCAN+rVV10 of a compound of Sb, Te, Hg or Tl can be too wide as well as too narrow.", "With spin–orbit coupling a gap in r²SCAN+rVV10 is usually too narrow, so it needn't be nearer the real one than the gap without."], "caution": "Some of these results are doubtful; see the notes after them.", "structure": {"cell": {"a": 12.626, "b": 4.769, "c": 16.154}, "sites": [["Na", "4c", 0.0982, 0.25, 0.0528], ["Sr", "4c", 0.1261, 0.25, 0.7868], ["Sr", "4c", 0.3933, 0.25, 0.9271], ["Cd", "4c", 0.144, 0.25, 0.2836], ["Cd", "4c", 0.1932, 0.25, 0.5803], ["Sb", "4c", 0.3019, 0.25, 0.4241], ["Sb", "4c", 0.3688, 0.25, 0.6917], ["Sb", "4c", 0.4286, 0.25, 0.1312]], "relaxed_in": "r²SCAN+rVV10", "starting_structure": "a calculated one from the Materials Cloud three-dimensional crystals database, as copied in the data set Massive Atomic Diversity"}, "values": {"sites": {"Na": {"Vzz_1e21_V_per_m2": 0.67, "asymmetry": 0.16, "isotope": "23Na", "quadrupole_coupling_size_MHz": 1.68, "highest_NQR_line_MHz": 0.846}, "Sr1": {"Vzz_1e21_V_per_m2": -2.05, "asymmetry": 0.85, "isotope": "87Sr", "quadrupole_coupling_size_MHz": 15.1, "highest_NQR_line_MHz": 2.36}, "Sr2": {"Vzz_1e21_V_per_m2": 1.17, "asymmetry": 0.87, "isotope": "87Sr", "quadrupole_coupling_size_MHz": 8.6, "highest_NQR_line_MHz": 1.34}, "Cd1": {"Vzz_1e21_V_per_m2": 8.54, "asymmetry": 0.9}, "Cd2": {"Vzz_1e21_V_per_m2": 3.32, "asymmetry": 0.93}, "Sb1": {"Vzz_1e21_V_per_m2": -21.2, "asymmetry": 0.74, "Vzz_axis": "along b", "isotope": "121Sb", "quadrupole_coupling_size_MHz": 278, "highest_NQR_line_MHz": 76.8}, "Sb2": {"Vzz_1e21_V_per_m2": -17.2, "asymmetry": 0.05, "Vzz_axis": "at 80° to its shortest bond (to Cd)", "isotope": "121Sb", "quadrupole_coupling_size_MHz": 226, "highest_NQR_line_MHz": 67.6}, "Sb3": {"Vzz_1e21_V_per_m2": -21.2, "asymmetry": 0.02, "Vzz_axis": "at 90° to its shortest bond (to Cd)", "isotope": "121Sb", "quadrupole_coupling_size_MHz": 278, "highest_NQR_line_MHz": 83.5}}}, "ground_state": {"method": "r²SCAN+rVV10", "program": "dft", "energy_above_hull_meV_per_atom": 0, "magnetic_order": "none"}, "notes_on_the_results": {"notes": ["By Löwdin's projections, Sb1's p orbital along the axis of Vzz holds 1.51 electrons, and the two across it 1.37 each on average; Sb2's p orbital along the axis of Vzz holds 1.53 electrons, and the two across it 1.43 each on average; Sb3's p orbital along the axis of Vzz holds 1.49 electrons, and the two across it 1.37 each on average. These counts move charge from anions to cations, so they compare only between sites with like neighbours, and to about 0.03 electron. In our tests an imbalance of under 0.2 electron followed the gradient poorly.", "Where the asymmetry is near 1, Vzz's sign and axis say little.", "The remaining notes are on the crystal's structure and ground state.", "The ground state's band edges weren't searched for again with spin–orbit coupling, so its gap with that may be too wide."]}, "run_times": {"this_property": ["r²SCAN+rVV10 single point with electric field gradients (32 atoms, 48 k-points): 43 s on 16 vCPUs (AMD EPYC).", "r²SCAN+rVV10 single point (32 atoms, 48 k-points): 43 s on 16 vCPUs (AMD EPYC).", "Together these used 23 vCPU-minutes."]}}